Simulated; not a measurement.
{"formula": "YWO4Br", "space_group": "C2/m", "property": "elastic stiffness", "method": {"name": "r²SCAN, from the stresses under strains of about 1% with the atoms relaxed, at 0 K", "program": "dft", "known_error": "In our tests of r²SCAN on semiconductors and insulators without moments, the bulk modulus was typically 6% from the measured one (167 crystals), and the shear modulus 4%, mostly too high (57)."}, "notes": ["The constants are the independent ones, in Voigt's notation, with x along a and y in the plane of a and b.", "The values leave out spin–orbit coupling.", "The remaining notes are on the crystal's structure and ground state.", "The gap in r²SCAN is typically 20 to 30% too narrow, by our tests."], "caution": "Some of these results are doubtful; see the notes after them.", "values": {"bulk_modulus_GPa": null, "shear_modulus_GPa": null, "young_modulus_GPa": null, "poisson_ratio": null, "elastically_stable": false, "elastic_constants_GPa": {"C11": 150, "C12": 46.6, "C13": 65.1, "C22": 156, "C23": 28.8, "C33": 130, "C44": 13.4, "C55": 32.2, "C66": 0.6, "C15": 9.3, "C25": -0.3, "C35": -6.5, "C46": 5.9}, "density_g_per_cm3": 5.52}, "structure": {"cell": {"a": 10.499, "b": 7.225, "c": 6.916, "beta": 107.21}, "sites": [["Y", "4i", 0.2311, 0, 0.1217], ["W", "4i", 0.3654, 0, 0.7358], ["O", "4i", 0.3019, 0, 0.4702], ["O", "4i", 0.4584, 0, 0.1933], ["O", "8j", 0.1973, 0.3092, 0.1532], ["Br", "4i", 0.0119, 0, 0.7545]], "relaxed_in": "r²SCAN", "starting_structure": "a calculated one from the Materials Cloud three-dimensional crystals database, as copied in the data set Massive Atomic Diversity"}, "ground_state": {"method": "r²SCAN", "program": "dft", "energy_above_hull_meV_per_atom": 5, "magnetic_order": "none"}, "notes_on_the_results": {"notes": ["The crystal is mechanically unstable, and has no moduli: a strain in the proportions ε₄ = −0.4, ε₆ = 1 lowers its energy. That strain's stiffness is so near zero that a small error could reverse this.", "The remaining notes are on the crystal's structure and ground state.", "The crystal lies 5 meV per atom above another structure of this formula, one from the Materials Project in space group P-1."]}, "run_times": {"this_property": ["r²SCAN relaxation in a fixed cell for the elastic constants, 9 runs (14 atoms, 72 k-points): from 9 s (4 steps) to 28 s (6 steps) on 16 vCPUs, summing to 2.5 min."]}}